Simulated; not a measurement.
{"formula": "ZrRhIrIn", "space_group": "I-4m2", "property": "Mössbauer parameters", "of": {"nucleus": "193Ir"}, "method": {"name": "r²SCAN", "program": "dft", "known_error": "These runs use's own PAW data, which differ from the ground state's."}, "notes": ["Spin–orbit coupling is left out, which can move the gradients at and beside Ir and In. In our tests it moved some heavy elements' by next to nothing, and Bi's in Bi₂Se₃ by over half."], "values": {"sites": {"Ir": {"isomer_shift_mm_per_s": 0.09, "quadrupole_splitting_mm_per_s": 0.72, "Vzz_1e21_V_per_m2": 4.68, "asymmetry": 0, "Vzz_axis": "along c"}}}, "structure": {"cell": {"a": 4.355, "c": 7.164}, "sites": [["Zr", "2a", 0, 0, 0], ["Rh", "2c", 0, 0.5, 0.25], ["Ir", "2d", 0, 0.5, 0.75], ["In", "2b", 0, 0, 0.5]], "relaxed_in": "r²SCAN", "starting_structure": "a calculated one from the Open Quantum Materials Database"}, "ground_state": {"method": "r²SCAN", "program": "dft", "energy_above_hull_meV_per_atom": 0, "magnetic_order": "none"}, "notes_on_the_results": {"notes": ["The parameters are for atoms at rest. Velocities are for the γ ray of 73 keV. The splitting has the sign of eQVzz, for the ground level's tabulated quadrupole moment Q of +751 mb (Stone, IAEA, INDC(NDS)-0833, 2021).", "By Löwdin's projections in the DFT code, Ir's d orbitals hold 8.10 electrons, and dxy + dx²−y² − (dxz + dyz)/2 − dz² is −0.06, with z along the axis of Vzz. These counts move charge from anions to cations, so they compare only between sites with like neighbours, and to about 0.03 electron. A positive imbalance makes Vzz more positive, but uneven p orbitals, which aren't counted, often outweigh it.", "The isomer shift is against Ir metal, from the density at the nucleus by a straight line that is fitted to the measured shifts of 7 sites. So few sites make the known error itself unsure, and five of them are complex ions, which we calculated in salts of our own choice."]}, "run_times": {"this_property": ["r²SCAN single point with electric field gradients (4 atoms, 15,552 k-points): 2.0 min on 4 vCPUs (Intel Xeon).", "r²SCAN single point with electric field gradients on a coarser k-mesh as a check (4 atoms, 19×19×19 k-mesh): 2.0 min on 4 vCPUs (Intel Xeon).", "r²SCAN single point (4 atoms, 15×15×15 k-mesh): 31 s on 4 vCPUs (AMD EPYC).", "Together these used 18 vCPU-minutes."]}}